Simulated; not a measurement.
{"series": "Crystals in Cmcm with 2 Ba and 2 X in the primitive cell: Hall coefficients", "what_changes": "the element X, and at times its site or the structure's type", "about": "These values are gathered from the members' own records, and the series may have further members that aren't given here. A pair of members is compared in the methods that have both. The methods disagree on it if two put it in opposite orders, each by more than any stated margin, and it's otherwise too close to tell if one is within that margin. Signs are counted likewise. A percentage is null where the mean size is within the margin. Agreement between methods doesn't show that they're right.", "quantities": [{"quantity": "the mean weak-field Hall coefficient at 295 K, for equal mean free paths, in 1e-10 m³/C", "methods_and_checks": ["Plane-wave PAW DFT, on perfect crystals at zero pressure, some of which may really be disordered, or stable only at another pressure or temperature. The main method is r²SCAN. Every method takes the main one's 0 K lattice. The transport is semiclassical, and the scattering isn't calculated: all states are assumed to have equal paths. The mean is a third of the Hall tensor's trace, and is negative for electrons. Our Hall coefficients missed their lab check, which was fixed beforehand for equal paths. In 15 nonmagnetic compounds at room temperature, two of them silicides and none an aluminide, the main method's differed from the measured ones by a median 59%, with one sign wrong, and 5 of 14 elements' signs were wrong too. For equal times the compounds' differed by 57%, with no sign wrong. With the phonons' own scattering they differed by 39%, with no sign wrong, in the 14 that gave a value. Most of the measurements are of films or were read off figures, and three doubtful ones were left out. Other studies of three of our worst misses, which we looked for only afterwards, differ from those used by up to tenfold and lie nearer to ours, so these figures may overstate our errors up to twofold."], "members": [{"member": "BaSi (Cmcm)", "note": "The mean Hall coefficient's sign depends on the scattering: r²SCAN's for equal paths is the opposite of that for equal times and the phonons' own scattering in r²SCAN, and so may be wrong. In r²SCAN its bands' parts of the mean Hall coefficient for equal paths nearly cancel, so unequal scattering could change even its sign. In r²SCAN its ρλ differs 3.6-fold between directions, so a polycrystal's Hall coefficient can lie far from this mean.", "r²SCAN": -13.8, "PBEsol": -13.5, "LAK": -3.86, "HSE06": -11.7, "r²SCAN with spin–orbit coupling": -13.9}, {"member": "BaGe (Cmcm)", "note": "The mean Hall coefficient's sign depends on the scattering: r²SCAN's for equal paths is the opposite of that for equal times, and so may be wrong. In r²SCAN its ρλ differs 5.3-fold between directions, so a polycrystal's Hall coefficient can lie far from this mean.", "r²SCAN": -30.8, "PBEsol": -18.0, "LAK": -30.2, "HSE06": -34.4, "r²SCAN with spin–orbit coupling": -31.2}, {"member": "BaPd (Cmcm)", "note": "In HSE06 the program found a gap on its coarse mesh, and warned that it may be false. The mean Hall coefficient's sign depends on the scattering: r²SCAN's for equal paths is the opposite of that for the phonons' own scattering in RPBE, and so may be wrong. In r²SCAN its bands' parts of the mean Hall coefficient for equal paths nearly cancel, so unequal scattering could change even its sign. In r²SCAN its ρλ differs 2.1-fold between directions, so a polycrystal's Hall coefficient can lie far from this mean.", "r²SCAN": 16.8, "PBEsol": -9.45, "LAK": 27.9, "HSE06": -15.1, "r²SCAN with spin–orbit coupling": 16.5}, {"member": "BaSn (Cmcm)", "note": "The mean Hall coefficient's sign depends on the scattering: r²SCAN's for equal paths is the opposite of that for equal times and the phonons' own scattering in r²SCAN and PBEsol, and so may be wrong. In r²SCAN its ρλ differs 4.9-fold between directions, so a polycrystal's Hall coefficient can lie far from this mean.", "r²SCAN": -22.1, "PBEsol": -16.3, "LAK": -19.1, "HSE06": -26.1, "r²SCAN with spin–orbit coupling": -22.0}, {"member": "BaPb (Cmcm)", "note": "For a field along at least one axis, the Hall coefficient's sign depends on the scattering. In r²SCAN its ρλ differs 4.6-fold between directions, so a polycrystal's Hall coefficient can lie far from this mean.", "r²SCAN": -24.1, "PBEsol": -16.9, "LAK": -23.2, "HSE06": -24.7, "r²SCAN with spin–orbit coupling": -25.9}], "agreement": {"margin": 0.05, "all methods": {"on_each_member's_sign": {"agree": 4, "disagree": 1}, "on_each_pair's_order": {"agree": 8, "disagree": 2}}, "PBEsol against r²SCAN": {"on_each_member's_sign": {"agree": 4, "disagree": 1}, "on_each_pair's_order": {"agree": 10, "disagree": 0}, "mean_difference": -0.03, "mean_absolute_difference_as_percent_of_the_mean_size": 48.7, "mean_absolute_difference_in_changes_between_members_as_percent_of_their_mean_size": 80.6}, "LAK against r²SCAN": {"on_each_member's_sign": {"agree": 5, "disagree": 0}, "on_each_pair's_order": {"agree": 10, "disagree": 0}, "mean_difference": 5.11, "mean_absolute_difference_as_percent_of_the_mean_size": 23.7, "mean_absolute_difference_in_changes_between_members_as_percent_of_their_mean_size": 28.5}, "HSE06 against r²SCAN": {"on_each_member's_sign": {"agree": 4, "disagree": 1}, "on_each_pair's_order": {"agree": 8, "disagree": 2}, "mean_difference": -7.6, "mean_absolute_difference_as_percent_of_the_mean_size": 39.2, "mean_absolute_difference_in_changes_between_members_as_percent_of_their_mean_size": 67.7}, "r²SCAN with spin–orbit coupling against r²SCAN": {"on_each_member's_sign": {"agree": 5, "disagree": 0}, "on_each_pair's_order": {"agree": 10, "disagree": 0}, "mean_difference": -0.5, "mean_absolute_difference_as_percent_of_the_mean_size": 2.5, "mean_absolute_difference_in_changes_between_members_as_percent_of_their_mean_size": 3.9}}}, {"quantity": "the mean weak-field Hall coefficient at 295 K, for equal relaxation times, in 1e-10 m³/C", "methods_and_checks": ["Plane-wave PAW DFT, on perfect crystals at zero pressure, some of which may really be disordered, or stable only at another pressure or temperature. The main method is r²SCAN. Every method takes the main one's 0 K lattice. The transport is semiclassical, and the scattering isn't calculated: all states are assumed to have equal times. The mean is a third of the Hall tensor's trace, and is negative for electrons. Our Hall coefficients missed their lab check, which was fixed beforehand for equal paths. In 15 nonmagnetic compounds at room temperature, two of them silicides and none an aluminide, the main method's differed from the measured ones by a median 59%, with one sign wrong, and 5 of 14 elements' signs were wrong too. For equal times the compounds' differed by 57%, with no sign wrong. With the phonons' own scattering they differed by 39%, with no sign wrong, in the 14 that gave a value. Most of the measurements are of films or were read off figures, and three doubtful ones were left out. Other studies of three of our worst misses, which we looked for only afterwards, differ from those used by up to tenfold and lie nearer to ours, so these figures may overstate our errors up to twofold."], "members": [{"member": "BaSi (Cmcm)", "note": "The mean Hall coefficient's sign depends on the scattering: r²SCAN's for equal paths is the opposite of that for equal times and the phonons' own scattering in r²SCAN, and so may be wrong. In r²SCAN its bands' parts of the mean Hall coefficient for equal paths nearly cancel, so unequal scattering could change even its sign. In r²SCAN its ρλ differs 3.6-fold between directions, so a polycrystal's Hall coefficient can lie far from this mean.", "r²SCAN": 20.8, "PBEsol": 1.32, "LAK": 48.5, "HSE06": 33.2, "r²SCAN with spin–orbit coupling": 20.5}, {"member": "BaGe (Cmcm)", "note": "The mean Hall coefficient's sign depends on the scattering: r²SCAN's for equal paths is the opposite of that for equal times, and so may be wrong. In r²SCAN its ρλ differs 5.3-fold between directions, so a polycrystal's Hall coefficient can lie far from this mean.", "r²SCAN": 6.09, "PBEsol": -10.3, "LAK": 21.6, "HSE06": 5.26, "r²SCAN with spin–orbit coupling": 5.17}, {"member": "BaPd (Cmcm)", "note": "In HSE06 the program found a gap on its coarse mesh, and warned that it may be false. The mean Hall coefficient's sign depends on the scattering: r²SCAN's for equal paths is the opposite of that for the phonons' own scattering in RPBE, and so may be wrong. In r²SCAN its bands' parts of the mean Hall coefficient for equal paths nearly cancel, so unequal scattering could change even its sign. In r²SCAN its ρλ differs 2.1-fold between directions, so a polycrystal's Hall coefficient can lie far from this mean.", "r²SCAN": 11.2, "PBEsol": -13.8, "LAK": 21.8, "HSE06": -22.0, "r²SCAN with spin–orbit coupling": -16.9}, {"member": "BaSn (Cmcm)", "note": "The mean Hall coefficient's sign depends on the scattering: r²SCAN's for equal paths is the opposite of that for equal times and the phonons' own scattering in r²SCAN and PBEsol, and so may be wrong. In r²SCAN its ρλ differs 4.9-fold between directions, so a polycrystal's Hall coefficient can lie far from this mean.", "r²SCAN": 34.6, "PBEsol": 5.42, "LAK": 92.8, "HSE06": 30.1, "r²SCAN with spin–orbit coupling": 34.1}, {"member": "BaPb (Cmcm)", "note": "For a field along at least one axis, the Hall coefficient's sign depends on the scattering. In r²SCAN its ρλ differs 4.6-fold between directions, so a polycrystal's Hall coefficient can lie far from this mean.", "r²SCAN": -18.1, "PBEsol": -14.4, "LAK": -14.9, "HSE06": -19.4, "r²SCAN with spin–orbit coupling": -21.7}], "agreement": {"margin": 0.05, "all methods": {"on_each_member's_sign": {"agree": 3, "disagree": 2}, "on_each_pair's_order": {"agree": 7, "disagree": 3}}, "PBEsol against r²SCAN": {"on_each_member's_sign": {"agree": 3, "disagree": 2}, "on_each_pair's_order": {"agree": 9, "disagree": 1}, "mean_difference": -17.3, "mean_absolute_difference_as_percent_of_the_mean_size": 103.3, "mean_absolute_difference_in_changes_between_members_as_percent_of_their_mean_size": 61.9}, "LAK against r²SCAN": {"on_each_member's_sign": {"agree": 5, "disagree": 0}, "on_each_pair's_order": {"agree": 10, "disagree": 0}, "mean_difference": 23.0, "mean_absolute_difference_as_percent_of_the_mean_size": 126.9, "mean_absolute_difference_in_changes_between_members_as_percent_of_their_mean_size": 105.8}, "HSE06 against r²SCAN": {"on_each_member's_sign": {"agree": 4, "disagree": 1}, "on_each_pair's_order": {"agree": 7, "disagree": 3}, "mean_difference": -5.49, "mean_absolute_difference_as_percent_of_the_mean_size": 57.5, "mean_absolute_difference_in_changes_between_members_as_percent_of_their_mean_size": 79.0}, "r²SCAN with spin–orbit coupling against r²SCAN": {"on_each_member's_sign": {"agree": 4, "disagree": 1}, "on_each_pair's_order": {"agree": 9, "disagree": 1}, "mean_difference": -6.68, "mean_absolute_difference_as_percent_of_the_mean_size": 36.8, "mean_absolute_difference_in_changes_between_members_as_percent_of_their_mean_size": 48.9}}}, {"quantity": "the mean weak-field Hall coefficient at 295 K, for the phonons' own scattering, in 1e-10 m³/C", "methods_and_checks": ["Plane-wave PAW DFT, on perfect crystals at zero pressure, some of which may really be disordered, or stable only at another pressure or temperature. The main method is r²SCAN. The linearised Boltzmann equation was solved at 295 K, at each functional's own 0 K lattice and without spin–orbit coupling, with harmonic phonons and their couplings from density-functional perturbation theory. It leaves out thermal expansion, anharmonicity, defects and all other scattering. The mean is a third of the Hall tensor's trace, and is negative for electrons. Our Hall coefficients missed their lab check, which was fixed beforehand for equal paths. In 15 nonmagnetic compounds at room temperature, two of them silicides and none an aluminide, the main method's differed from the measured ones by a median 59%, with one sign wrong, and 5 of 14 elements' signs were wrong too. For equal times the compounds' differed by 57%, with no sign wrong. With the phonons' own scattering they differed by 39%, with no sign wrong, in the 14 that gave a value. Most of the measurements are of films or were read off figures, and three doubtful ones were left out. Other studies of three of our worst misses, which we looked for only afterwards, differ from those used by up to tenfold and lie nearer to ours, so these figures may overstate our errors up to twofold."], "members": [{"member": "BaSi (Cmcm)", "note": "In r²SCAN its ρλ differs 3.6-fold between directions, so a polycrystal's Hall coefficient can lie far from this mean. With the phonons' scattering, the methods disagree on the mean Hall coefficient's sign.", "r²SCAN": 13.6, "PBEsol": -6.61, "RPBE": -0.015}, {"member": "BaGe (Cmcm)", "note": "In r²SCAN its ρλ differs 5.3-fold between directions, so a polycrystal's Hall coefficient can lie far from this mean.", "r²SCAN": -15.3, "PBEsol": -18.2, "RPBE": -24.5}, {"member": "BaPd (Cmcm)", "note": "In HSE06 the program found a gap on its coarse mesh, and warned that it may be false. In r²SCAN its ρλ differs 2.1-fold between directions, so a polycrystal's Hall coefficient can lie far from this mean. In r²SCAN and RPBE the resistivity hadn't converged with the scattering's mesh. With the phonons' scattering, the methods disagree on the mean Hall coefficient's sign.", "r²SCAN": 15.3, "PBEsol": 16.5, "RPBE": -114.0}, {"member": "BaSn (Cmcm)", "note": "In r²SCAN its ρλ differs 4.9-fold between directions, so a polycrystal's Hall coefficient can lie far from this mean. With the phonons' scattering, the methods disagree on the mean Hall coefficient's sign.", "r²SCAN": 22.7, "PBEsol": 11.9, "RPBE": -14.1}, {"member": "BaPb (Cmcm)", "note": "In r²SCAN its ρλ differs 4.6-fold between directions, so a polycrystal's Hall coefficient can lie far from this mean.", "r²SCAN": -28.6, "PBEsol": -19.0, "RPBE": -21.2}], "agreement": {"margin": 0.05, "all methods": {"on_each_member's_sign": {"agree": 2, "disagree": 3}, "on_each_pair's_order": {"agree": 4, "disagree": 6}}, "PBEsol against r²SCAN": {"on_each_member's_sign": {"agree": 4, "disagree": 1}, "on_each_pair's_order": {"agree": 9, "disagree": 1}, "mean_difference": -4.62, "mean_absolute_difference_as_percent_of_the_mean_size": 46.8, "mean_absolute_difference_in_changes_between_members_as_percent_of_their_mean_size": 53.8}, "RPBE against r²SCAN": {"on_each_member's_sign": {"agree": 2, "disagree": 2, "too_close_to_tell": 1}, "on_each_pair's_order": {"agree": 5, "disagree": 5}, "mean_difference": -36.3, "mean_absolute_difference_as_percent_of_the_mean_size": 205.6, "mean_absolute_difference_in_changes_between_members_as_percent_of_their_mean_size": 226.0}}}, {"quantity": "the transverse magnetoresistance at 295 K, in 10 T and for a path of 10 nm, in %", "methods_and_checks": ["Plane-wave PAW DFT, on perfect crystals at zero pressure, some of which may really be disordered, or stable only at another pressure or temperature. The main method is r²SCAN. Every method takes the main one's 0 K lattice. The transport is semiclassical, and the scattering isn't calculated: all states are assumed to have equal paths. It's a mean over three axes at right angles, and has no lab check."], "members": [{"member": "BaSi (Cmcm)", "r²SCAN": 2.3, "PBEsol": 1.9, "LAK": 2.8, "HSE06": 2.7, "r²SCAN with spin–orbit coupling": 2.3}, {"member": "BaGe (Cmcm)", "r²SCAN": 2.8, "PBEsol": 2.1, "LAK": 3.8, "HSE06": 2.9, "r²SCAN with spin–orbit coupling": 2.7}, {"member": "BaPd (Cmcm)", "note": "In HSE06 the program found a gap on its coarse mesh, and warned that it may be false.", "r²SCAN": 7.0, "PBEsol": 5.8, "LAK": 7.3, "HSE06": 8.8, "r²SCAN with spin–orbit coupling": 5.8}, {"member": "BaSn (Cmcm)", "note": "In LAK the program warned that the magnetoresistance hadn't converged for some directions of the field.", "r²SCAN": 1.9, "PBEsol": 1.8, "LAK": 2.8, "HSE06": 2.1, "r²SCAN with spin–orbit coupling": 1.9}, {"member": "BaPb (Cmcm)", "r²SCAN": 1.4, "PBEsol": 1.3, "LAK": 1.5, "HSE06": 1.5, "r²SCAN with spin–orbit coupling": 1.4}], "agreement": {"margin": 0.01, "all methods": {"on_each_member's_sign": {"agree": 5, "disagree": 0}, "on_each_pair's_order": {"agree": 9, "disagree": 0, "too_close_to_tell": 1}}, "PBEsol against r²SCAN": {"on_each_member's_sign": {"agree": 5, "disagree": 0}, "on_each_pair's_order": {"agree": 10, "disagree": 0}, "mean_difference": -0.5, "mean_absolute_difference_as_percent_of_the_mean_size": 16.2, "mean_absolute_difference_in_changes_between_members_as_percent_of_their_mean_size": 23.1}, "LAK against r²SCAN": {"on_each_member's_sign": {"agree": 5, "disagree": 0}, "on_each_pair's_order": {"agree": 9, "disagree": 0, "too_close_to_tell": 1}, "mean_difference": 0.56, "mean_absolute_difference_as_percent_of_the_mean_size": 18.2, "mean_absolute_difference_in_changes_between_members_as_percent_of_their_mean_size": 19.8}, "HSE06 against r²SCAN": {"on_each_member's_sign": {"agree": 5, "disagree": 0}, "on_each_pair's_order": {"agree": 10, "disagree": 0}, "mean_difference": 0.52, "mean_absolute_difference_as_percent_of_the_mean_size": 16.9, "mean_absolute_difference_in_changes_between_members_as_percent_of_their_mean_size": 30.6}, "r²SCAN with spin–orbit coupling against r²SCAN": {"on_each_member's_sign": {"agree": 5, "disagree": 0}, "on_each_pair's_order": {"agree": 10, "disagree": 0}, "mean_difference": -0.26, "mean_absolute_difference_as_percent_of_the_mean_size": 8.4, "mean_absolute_difference_in_changes_between_members_as_percent_of_their_mean_size": 20.7}}}]}